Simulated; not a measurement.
{"formula": "C18H16N2S4", "space_group": "P2_1/c", "property": "electric field gradients and quadrupole couplings", "method": {"name": "r²SCAN+rVV10", "program": "dft", "known_error": "In our tests on 74 crystals, 83 quadrupole couplings of various elements lay typically 10% from the measured ones, and within 25% four times in five, though small ones can be far off."}, "notes": ["The gradients are for atoms at rest. Vzz is the tensor's principal value of largest size. A coupling is the size of eQVzz/h, for the isotope's tabulated quadrupole moment Q (Stone, IAEA, INDC(NDS)-0833, 2021). A site's number counts its element's sites in the structure's order.", "Our tests had no ²H, and no ¹⁴N in a molecule. Where water or a CH₃, NH₃ or NH₄ group turns, a measured coupling is an average, and can be far smaller.", "The remaining notes are on the crystal's structure and ground state.", "In a crystal of molecules, the gap in r²SCAN+rVV10 was typically 35 to 45% narrower than by G₀W₀ in our tests."], "caution": "Some of these results are doubtful; see the notes after them.", "structure": {"cell": {"a": 10.74, "b": 4.801, "c": 16.396, "beta": 105.43}, "sites": [["C", "4e", 0.0658, 0.072, 0.0094], ["C", "4e", 0.1165, 0.6659, 0.7374], ["C", "4e", 0.1603, 0.5989, 0.4758], ["C", "4e", 0.1514, 0.6331, 0.1869], ["C", "4e", 0.2128, 0.5398, 0.8009], ["C", "4e", 0.2804, 0.557, 0.1977], ["C", "4e", 0.3014, 0.222, 0.4113], ["C", "4e", 0.343, 0.6184, 0.8113], ["C", "4e", 0.3779, 0.6809, 0.2603], ["H", "4e", 0.0159, 0.6113, 0.7285], ["H", "4e", 0.0553, 0.2219, 0.4799], ["H", "4e", 0.0758, 0.5314, 0.1389], ["H", "4e", 0.1039, 0.1, 0.0778], ["H", "4e", 0.1256, 0.6317, 0.4077], ["H", "4e", 0.1771, 0.6976, 0.0068], ["H", "4e", 0.3046, 0.1024, 0.6575], ["H", "4e", 0.4779, 0.6198, 0.2701], ["N", "4e", 0.1927, 0.1528, 0.3586], ["S", "4e", 0.3212, 0.0501, 0.9961], ["S", "4e", 0.4408, 0.0646, 0.395]], "relaxed_in": "r²SCAN+rVV10", "starting_structure": "a measured one from the Crystallography Open Database"}, "values": {"sites": {"C1": {"Vzz_1e21_V_per_m2": -0.8, "asymmetry": 0.89}, "C2": {"Vzz_1e21_V_per_m2": 2.71, "asymmetry": 0.22}, "C3": {"Vzz_1e21_V_per_m2": 3.0, "asymmetry": 0.22}, "C4": {"Vzz_1e21_V_per_m2": 2.76, "asymmetry": 0.11}, "C5": {"Vzz_1e21_V_per_m2": -2.25, "asymmetry": 0.45}, "C6": {"Vzz_1e21_V_per_m2": 2.59, "asymmetry": 0.12}, "C7": {"Vzz_1e21_V_per_m2": -1.58, "asymmetry": 0.19}, "C8": {"Vzz_1e21_V_per_m2": -2.42, "asymmetry": 0.14}, "C9": {"Vzz_1e21_V_per_m2": 2.41, "asymmetry": 0.27}, "H1": {"Vzz_1e21_V_per_m2": 2.83, "asymmetry": 0.04, "isotope": "2H", "quadrupole_coupling_size_MHz": 0.195, "highest_NQR_line_MHz": 0.148}, "H2": {"Vzz_1e21_V_per_m2": 2.74, "asymmetry": 0.03, "isotope": "2H", "quadrupole_coupling_size_MHz": 0.19, "highest_NQR_line_MHz": 0.144}, "H3": {"Vzz_1e21_V_per_m2": 2.9, "asymmetry": 0.05, "isotope": "2H", "quadrupole_coupling_size_MHz": 0.2, "highest_NQR_line_MHz": 0.153}, "H4": {"Vzz_1e21_V_per_m2": 2.7, "asymmetry": 0.03, "isotope": "2H", "quadrupole_coupling_size_MHz": 0.187, "highest_NQR_line_MHz": 0.141}, "H5": {"Vzz_1e21_V_per_m2": 2.72, "asymmetry": 0.05, "isotope": "2H", "quadrupole_coupling_size_MHz": 0.188, "highest_NQR_line_MHz": 0.143}, "H6": {"Vzz_1e21_V_per_m2": 2.72, "asymmetry": 0.05, "isotope": "2H", "quadrupole_coupling_size_MHz": 0.188, "highest_NQR_line_MHz": 0.144}, "H7": {"Vzz_1e21_V_per_m2": 2.85, "asymmetry": 0.08, "isotope": "2H", "quadrupole_coupling_size_MHz": 0.197, "highest_NQR_line_MHz": 0.151}, "H8": {"Vzz_1e21_V_per_m2": 2.87, "asymmetry": 0.08, "isotope": "2H", "quadrupole_coupling_size_MHz": 0.198, "highest_NQR_line_MHz": 0.153}, "N": {"Vzz_1e21_V_per_m2": -7.3, "asymmetry": 0.27, "Vzz_axis": "at 55° to its shortest bond (to C)", "isotope": "14N", "quadrupole_coupling_size_MHz": 3.61, "highest_NQR_line_MHz": 2.95}, "S1": {"Vzz_1e21_V_per_m2": -21.8, "asymmetry": 0.89, "isotope": "33S", "quadrupole_coupling_size_MHz": 36.6, "highest_NQR_line_MHz": 20.5}, "S2": {"Vzz_1e21_V_per_m2": 17.6, "asymmetry": 0.85, "isotope": "33S", "quadrupole_coupling_size_MHz": 29.5, "highest_NQR_line_MHz": 16.4}}}, "ground_state": {"method": "r²SCAN+rVV10", "program": "dft", "energy_above_hull_meV_per_atom": 171, "magnetic_order": "none"}, "notes_on_the_results": {"notes": ["By Löwdin's projections, N's p orbital along the axis of Vzz holds 1.56 electrons, and the two across it 1.18 each on average. These counts move charge from anions to cations, so they compare only between sites with like neighbours, and to about 0.03 electron. In our tests such counts followed large changes of a gradient, but not always those of about 10%.", "Where the asymmetry is near 1, Vzz's sign and axis say little.", "The remaining notes are on the crystal's structure and ground state.", "Its volume ends 6% smaller than in the measured structure from which it began. The calculation leaves out thermal and zero-point expansion."]}, "run_times": {"this_property": ["r²SCAN+rVV10 single point with electric field gradients (80 atoms, 48 k-points): 37 s on 16 vCPUs (Intel Xeon).", "r²SCAN+rVV10 single point (80 atoms, 48 k-points): 65 s on 16 vCPUs (Intel Xeon).", "Together these used 27 vCPU-minutes."]}}